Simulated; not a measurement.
{"formula": "AlSn4", "space_group": "P2/c", "property": "electric field gradients and quadrupole couplings", "method": {"name": "r²SCAN", "program": "dft", "known_error": "In our tests on 74 crystals, 83 quadrupole couplings of various elements lay typically 10% from the measured ones, and within 25% four times in five, though small ones can be far off."}, "notes": ["The gradients are for atoms at rest. Vzz is the tensor's principal value of largest size. A coupling is the size of eQVzz/h, for the isotope's tabulated quadrupole moment Q (Stone, IAEA, INDC(NDS)-0833, 2021). A site's number counts its element's sites in the structure's order.", "Spin–orbit coupling is left out, which can move the gradients at and beside Sn. In our tests it moved some heavy elements' by next to nothing, and Bi's in Bi₂Se₃ by over half.", "The remaining notes are on the crystal's structure and ground state.", "r²SCAN puts grey tin, the reference for Sn, about 0.1 eV per atom too far below white tin, the metal (against the real difference in Mehl et al., arXiv:2010.07168). So a metal's formation energy can be about 0.1 eV too high for each Sn atom, as our fit to measured intermetallics also finds, with a wide scatter. That changes its energy above the hull only where elemental Sn is a competing phase."], "caution": "Some of these results are doubtful; see the notes after them.", "values": {"sites": {"Al": {"Vzz_1e21_V_per_m2": 1.07, "asymmetry": 0.14, "Vzz_axis": "at 83° to its shortest bond (to Sn)", "isotope": "27Al", "quadrupole_coupling_size_MHz": 3.79, "highest_NQR_line_MHz": 1.13}, "Sn1": {"Vzz_1e21_V_per_m2": 4.47, "asymmetry": 0.3}, "Sn2": {"Vzz_1e21_V_per_m2": -5.48, "asymmetry": 0.98}}}, "structure": {"cell": {"a": 6.913, "b": 6.448, "c": 6.478, "beta": 114.96}, "sites": [["Al", "2e", 0, 0.2309, 0.25], ["Sn", "4g", 0.2618, 0.4461, 0.6699], ["Sn", "4g", 0.2939, 0.084, 0.0158]], "relaxed_in": "r²SCAN", "starting_structure": "a calculated one from the Alexandria database"}, "ground_state": {"method": "r²SCAN", "program": "dft", "energy_above_hull_meV_per_atom": 199, "magnetic_order": "none"}, "notes_on_the_results": {"notes": ["By Löwdin's projections, Al's p orbital along the axis of Vzz holds 0.65 electrons, and the two across it 0.72 each on average. These counts move charge from anions to cations, so they compare only between sites with like neighbours, and to about 0.03 electron. In our tests an imbalance of under 0.2 electron followed the gradient poorly.", "At Sn1 and Sn2, a coarser mesh of k-points may change the gradient by up to a quarter, or by 0.04 × 10²¹ V/m² where it is small.", "Where the asymmetry is near 1, Vzz's sign and axis say little.", "The remaining notes are on the crystal's structure and ground state.", "Started from a learned potential's guess instead, DFT relaxes the crystal into another form, with space group C2/m and 27.42 Å³ per atom, which is 18 meV per atom lower, and which the energy above the hull doesn't count."]}, "run_times": {"this_property": ["r²SCAN single point with electric field gradients, 2 runs (10 atoms): 21 s (1,716 k-points) and 26 s (720 k-points) on 16 vCPUs.", "r²SCAN single point (10 atoms, 336 k-points): 19 s on 16 vCPUs (Intel Xeon).", "Together these used 18 vCPU-minutes."]}}